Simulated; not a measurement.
{"film": "amorphous In–Zn oxide (In:Zn = 2:1)", "defect": "an oxygen vacancy", "method": "Plane-wave PAW DFT in VASP 6.6.1, with the potentials In_d, Ga_d_GW, Zn, O and H, at 450 eV, in a periodic amorphous cell of about 72 metal atoms, made self-consistent at the one k-point (¼, ¼, ¼). Each run begins with a rough one in PBEsol, which in a charged cell gives a BRMIX warning, as it starts from neutral atoms. Every run is a single point at a structure that r²SCAN relaxed in our DFT code, in a cell that a learned potential had quenched. A defect's structure is a minimum from a search about one site. It needn't be the lowest there, nor its charge the stable one. The cell has one defect for about 100 O, and a uniform background cancels any charge. Its O are matched to the perfect film's by the least movement, which also names any vacant site, and a distance from the defect is from the nearest of that site and its H. The O K edge is the absorption of X-rays by one O's 1s electron, in the dipole approximation, as the mean of three polarisations. The cell is made self-consistent, without spin, with a whole 1s electron or half of one taken from that O and from the cell, in the meta-GGA r²SCAN or LAK. With that density held, the empty levels are found at four special k-points. A line's energy is its level, plus the cost in total energy of the whole hole in the same functional, plus one constant for each method, which puts crystalline ZnO's highest peak at 537.6 eV, the median of seven published spectra, which span 1.1 eV. Lines are Gaussians, 1 eV wide at half height, and there are no vibrations or excitations of a second electron. Everything is for 528 to 548 eV. The edge is where the cross-section first reaches 0.25 Mb, the mean energy is weighted by it, and a peak is a maximum that stands out by 3% of the highest. An initial-state shift is the depth of r²SCAN's 1s level with no hole, less the mean in the perfect cell. For that, the levels of the half of the atoms that lie furthest from the defect are aligned with the perfect cell's. The O is the hydroxyl's, or at a vacancy the one within 4 Å whose level the vacancy changes most, up or down. It's compared with the O at the same site of the perfect film. A film's spectrum would be the mean over all its O. In, Ga and Zn count as bonded to O within 2.65, 2.35 and 2.5 Å, and to H within 2.45, 2.2 and 2.25, and H to O within 1.3.", "film's_making": "The film is modelled by 8 cubic, periodic and stoichiometric cells of 168 atoms, with no surface and no hydrogen of their own. A learned potential cooled each from a melt, at 30 K/ps from 1,900 to 700 K, at no pressure. Most compositions were cooled more slowly, but those like this one then tend to crystallise. r²SCAN relaxed the cells to zero pressure, though a cube keeps a shear stress of about 1 GPa, and aged them: it put a vacancy (neutral, and +2) or a proton at each O, or a hydride beside each metal atom, relaxed, undid that and relaxed again, and kept any form that was over 0.04 eV lower with no O–O or metal–metal bond. A wider search can still find lower ones. A sputtered or ALD film isn't made so, and its structure may differ.", "known_errors": "At three sites in r²SCAN with a whole hole, a 3×3×3 mesh in place of the four k-points changed the cross-section by 1% on average, and moved the edge and peaks by at most 0.1 eV, though a faint peak can come or go. No larger cell was tried, and no second code has repeated a spectrum.", "lab_check": "Six measured peaks of crystalline β-Ga₂O₃, In₂O₃ and Mg(OH)₂ were compared with our nearest ones. On the scale that we had fixed beforehand, from the highest peaks of ZnO and MgO, r²SCAN's with a whole hole were 1.0 eV off on average, or 30% of the peaks' spacing, which misses our bar of 15%. That matched different peaks of MgO, so after seeing the spectra we set the scale here on ZnO alone. On it the miss is 0.5 eV (15%) with a whole hole in either functional, which is no fresh test. Half a hole does as well on the oxides, but gives no separate first peak in the hydroxide. The heights weren't checked, and we found no measured spectrum of a film like these or of a defect.", "series": "O K edges: oxygen vacancies in amorphous In–Zn oxide (In:Zn = 2:1)", "cell": {"name": "cell 6, site 77", "atoms_with_no_defect": "In48 Zn24 O96", "side_Å": 13.01, "film's_density_g/cm³": 6.48}, "charge": "0", "metals_about_the_vacant_site_in_the_perfect_film": "InZn2", "atoms_within_4_Å_of_the_defect_or_described_below,_by_their_numbers_in_this_cell,_xyz_in_Å": "the vacant site: 0.00 0.00 0.00; Zn 71: -0.07 -0.48 1.65; In 41: -0.99 1.53 0.28; Zn 49: 2.09 0.44 -1.19; O 140: 0.62 0.53 -2.57; O 99: 0.90 -2.19 1.53; O 125: 2.13 -1.57 -1.22; O 118: -1.98 1.66 -1.68; O 112: 2.52 1.79 0.06; O 147: -3.03 0.59 0.46; In 36: -3.08 -0.24 -1.57; In 28: 0.78 -1.57 -3.01; O 101: -1.51 -1.73 2.62; O 130: -0.04 3.49 0.01; Zn 64: -0.47 2.11 -2.80; O 84: -0.06 0.40 3.52; O 152: -2.96 -2.05 -0.46; In 22: 1.31 -3.39 -0.21; O 113: -1.55 -1.53 -2.96; In 19: -3.13 -1.18 1.54; Zn 51: 1.61 3.18 1.04; In 27: -1.58 -3.16 -1.57; O 76: -1.93 2.77 1.99; O 95: 2.88 -0.11 2.78", "about_this_form": ["In r²SCAN this form's highest filled level lies 0.3 to 0.7 eV under the conduction edge. ", "The film doesn't go back once this defect is undone, so its changes include a lasting rearrangement."], "O": "atom 84", "is": "the most changed O within 4 Å", "neighbours_(and_how_many_O_each_metal_has)": "Zn at 1.93 Å (4 O), Zn at 2.07 Å (3 O), In at 2.16 Å (6 O), In at 2.41 Å (6 O)", "from_the_defect_Å": 3.54, "in_the_perfect_film": "Zn at 1.89 Å (4 O), In at 2.16 Å (6 O), In at 2.21 Å (6 O)", "moved_from_there_Å": 0.18, "initial-state_shift_in_r²SCAN_eV": 0.18, "of_which_the_change_from_the_perfect_film_eV": 0.57, "absorption_in_the_perfect_film": {"cross-section_in_Mb_at_every_0.5_eV_from_528_eV": {"r²SCAN, whole hole": "0.00 0.00 0.00 0.01 0.03 0.10 0.25 0.50 0.76 0.97 1.06 0.87 0.63 0.57 0.55 0.50 0.47 0.53 0.56 0.55 0.54 0.51 0.49 0.49 0.46 0.45 0.52 0.59 0.57 0.51 0.47 0.45 0.42 0.40 0.40 0.39 0.38 0.38 0.38 0.38 0.39", "r²SCAN, half a hole": "0.00 0.00 0.01 0.03 0.08 0.18 0.34 0.53 0.70 0.94 1.16 1.06 0.90 0.73 0.62 0.57 0.59 0.67 0.67 0.64 0.63 0.62 0.61 0.57 0.51 0.54 0.67 0.70 0.63 0.59 0.57 0.54 0.49 0.47 0.47 0.44 0.44 0.44 0.43 0.44 0.44", "LAK, whole hole": "0.00 0.00 0.00 0.01 0.04 0.12 0.28 0.54 0.81 0.97 1.00 0.83 0.61 0.56 0.54 0.48 0.46 0.50 0.52 0.53 0.52 0.50 0.47 0.48 0.45 0.44 0.50 0.57 0.55 0.49 0.47 0.45 0.41 0.40 0.40 0.39 0.37 0.37 0.37 0.38 0.39"}, "peaks_in_eV_(and_Mb)": {"r²SCAN, whole hole": "532.9 (1.07), 537.0 (0.56), 541.6 (0.59)", "r²SCAN, half a hole": "533.0 (1.16), 536.8 (0.68), 541.3 (0.71)", "LAK, whole hole": "532.8 (1.01), 537.3 (0.53), 541.6 (0.57)"}, "edge_eV": {"r²SCAN, whole hole": 530.99, "r²SCAN, half a hole": 530.76, "LAK, whole hole": 530.92}, "mean_energy_eV": {"r²SCAN, whole hole": 538.41, "r²SCAN, half a hole": 538.43, "LAK, whole hole": 538.37}}, "absorption_with_the_defect": {"cross-section_in_Mb_at_every_0.5_eV_from_528_eV": {"r²SCAN, whole hole": "0.00 0.00 0.00 0.00 0.02 0.07 0.13 0.24 0.46 0.79 1.13 1.19 1.03 0.80 0.63 0.53 0.49 0.49 0.52 0.54 0.53 0.52 0.50 0.53 0.51 0.49 0.50 0.53 0.54 0.50 0.43 0.43 0.48 0.48 0.43 0.38 0.34 0.34 0.36 0.36 0.35", "r²SCAN, half a hole": "0.00 0.00 0.01 0.03 0.07 0.11 0.18 0.31 0.50 0.81 1.16 1.33 1.24 0.96 0.74 0.66 0.64 0.64 0.66 0.65 0.63 0.60 0.62 0.62 0.59 0.58 0.59 0.61 0.60 0.54 0.53 0.59 0.59 0.55 0.48 0.41 0.38 0.41 0.43 0.41 0.40", "LAK, whole hole": "0.00 0.00 0.00 0.01 0.03 0.09 0.16 0.28 0.53 0.86 1.10 1.09 0.95 0.76 0.62 0.52 0.46 0.46 0.49 0.51 0.51 0.50 0.48 0.51 0.50 0.47 0.49 0.52 0.52 0.47 0.41 0.42 0.47 0.46 0.42 0.38 0.33 0.33 0.36 0.36 0.35"}, "peaks_in_eV_(and_Mb)": {"r²SCAN, whole hole": "533.3 (1.20), 537.4 (0.54), 541.9 (0.54), 544.2 (0.49)", "r²SCAN, half a hole": "533.5 (1.33), 543.8 (0.60)", "LAK, whole hole": "533.2 (1.12), 538.0 (0.51), 539.6 (0.51), 541.7 (0.52), 544.2 (0.48)"}, "edge_eV": {"r²SCAN, whole hole": 531.52, "r²SCAN, half a hole": 531.3, "LAK, whole hole": 531.41}, "mean_energy_eV": {"r²SCAN, whole hole": 538.44, "r²SCAN, half a hole": 538.44, "LAK, whole hole": 538.38}}, "change_from_the_perfect_film_eV": {"edge": {"r²SCAN, whole hole": 0.53, "r²SCAN, half a hole": 0.54, "LAK, whole hole": 0.48}, "mean energy": {"r²SCAN, whole hole": 0.02, "r²SCAN, half a hole": 0.0, "LAK, whole hole": 0.01}}, "run_times": ["r²SCAN ground state, with core levels and field gradients, in VASP, 2 runs (167 to 168 atoms): 589 to 827 s each on 16 vCPUs (AMD EPYC, Intel Xeon).", "r²SCAN single point with a core hole, and its absorption at that density, in VASP, 2 runs (167 to 168 atoms): 2,021 to 2,165 s each on 16 vCPUs (Intel Xeon).", "r²SCAN single point with half a core hole, and its absorption at that density, in VASP, 2 runs (167 to 168 atoms): 1,848 to 2,128 s each on 16 vCPUs (AMD EPYC, Intel Xeon).", "LAK single point with a core hole, and its absorption at that density, in VASP, 2 runs (167 to 168 atoms): 2,038 to 2,175 s each on 16 vCPUs (Intel Xeon).", "LAK ground state, with core levels and field gradients, in VASP, 2 runs (167 to 168 atoms): 634 to 744 s each on 16 vCPUs (AMD EPYC, Intel Xeon)."]}